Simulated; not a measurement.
{"formula": "PdPtGe", "space_group": "P6_3mc", "property": "band gap", "method": {"name": "HSE06, without phonons or spin–orbit coupling", "program": "dft", "known_error": "In our tests HSE06 closed several narrow gaps, of up to 0.3 eV, and an optical one of 0.75 eV. A zero can also be false where the real crystal has a lower symmetry."}, "structure": {"cell": {"a": 4.087, "c": 6.634}, "sites": [["Pd", "2a", 0, 0, 0], ["Pt", "2b", "1/3", "2/3", 0.2381], ["Ge", "2b", "1/3", "2/3", 0.8554]], "relaxed_in": "r²SCAN", "starting_structure": "a calculated one from the Alexandria database"}, "values": {"band_gap_eV": 0.0, "band_gap_with_spin_orbit_eV": null}, "ground_state": {"method": "r²SCAN", "program": "dft", "energy_above_hull_meV_per_atom": 23, "band_gap_eV": 0.0, "band_gap_with_spin_orbit_eV": 0.0, "magnetic_order": "none"}, "notes_on_the_results": {"notes": ["HSE06 with spin–orbit coupling wasn't run, since so plain a metal would have no gap with it either.", "The remaining notes are on the crystal's structure and ground state.", "The crystal lies 23 meV per atom above another structure of this formula, one from Alexandria in space group P-62m."]}, "run_times": {"this_property": ["HSE06 single point with band energies (6 atoms, 196 k-points, bands at 9 k-points): 29 s on 16 vCPUs (AMD EPYC)."]}}